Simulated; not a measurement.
{"property": "XPS core-level shifts at a defect", "host": "monoclinic HfO₂", "formula": "HfO2", "space_group": "P2_1/c", "defect": "Ti on a site of Hf next to an interstitial O", "symbol": "Ti_Hf–O_i(-2)", "charge": -2, "series": ["Core-level shifts of Ti in monoclinic HfO₂", "Core-level shifts of the host's atoms around a guest on a site of Hf next to an interstitial O in monoclinic HfO₂"], "method": "Every value is calculated by DFT, and not measured, in the plane-wave PAW program VASP 6.6.1. The cell has 144 sites, on a lattice from r²SCAN in our DFT code, with one mean-value k-point, a cutoff of 410 eV and the PAW files Hf_sv_GW, O and Ti_sv. The start is the lowest state of this charge in an earlier search of many sites, shapes and spins, in r²SCAN and HSE06. Its relaxation is in the meta-GGA r²SCAN, as a closed shell. That state's bonds, charges and core levels are used to choose at most three atoms, within 5.5 Å of the defect. On that structure, r²SCAN, the screened hybrid HSE06 and the GGA PBEsol give each one's binding energy as the difference of two total energies (ΔSCF), without and with a whole core hole. Its electron leaves the cell, the valence electrons relax, and the atoms and the other core electrons are held. The hole has no spin, and there is no spin–orbit coupling. Such an energy holds a constant of the PAW file, so only its shift is given, from a reference in the same supercell. Our own code aligns each cell with the perfect one by its far atoms' core levels, and takes out the potential of a charged defect's images, as Kumagai and Oba's point charges (Phys. Rev. B 89, 195205) in the crystal's calculated static permittivity. Bader charges are from critic2, with the smooth valence density summed in the whole density's basins, so they can differ from all-electron ones. The warm-ups start from neutral atoms' density, which in a charged cell draws a harmless warning from VASP's mixer (BRMIX).", "definitions": "A positive shift is to a higher binding energy. It's that between two peaks of one sample, with one Fermi level, in the limit of few defects. A defect that moves the Fermi level also moves all the peaks together, which isn't counted. A charged defect's own potential is counted, with no screening by free carriers or by a nearby defect of the other sign. The initial-state part is from the Kohn–Sham core level in the ground state, and the screening part is the rest, which is negative where the electrons screen the hole better than at the reference. The final state is the one that an SCF with a closed shell reached, and there are no satellites, widths or intensities. Few atoms lie beside a dilute defect, so a shift doesn't show that its peak could be seen. A small v is a vacancy.", "lab_check": "This method missed its lab check, whose mark was a mean miss of 25%. On 36 shifts of a host's atom with one or two known bonds changed, r²SCAN's mean miss was 0.63 eV, or 56% of the measured shifts' mean size (59% in HSE06 and 52% in PBEsol). Of the 34 that were measured at 0.3 eV or more, it gave 33 the right sign and 1 almost no shift, but it gave the smaller shift of Si–H in silicon the wrong sign. All are lines of O, C, Si, Ge or As, so no metal's line was checked, and none was measured at a lone defect in a bulk crystal. They are of the same bond at a surface, at an interface or in a film, where its strain, screening and charge differ. Our shift was too large in 13 of the 14 where our defect was charged (mostly O–H), and too small in 15 of the 22 where it was neutral. On 6 shifts between two forms of a guest, mostly in heavily doped or implanted samples, r²SCAN's mean miss was 2.55 eV (89%), with every sign right. Most of that miss is from two shifts in SiO₂ between forms of opposite charge, which it made about 2.5 times too large.", "known_error": "In our tests in r²SCAN, a cell about twice as large moved 35 shifts at 16 charged defects by a mean 0.02 eV (1.5% of their mean size) and at most 0.08, and 12 shifts at 6 neutral ones by a mean 0.04 eV (6%) and at most 0.15, at a deep defect in silicon. A cutoff of 600 eV with harder PAW files for the light elements moved 20 shifts by a mean 0.01 eV (0.7%). Like atoms' core levels in the perfect cells differ by up to 0.04 eV, and mostly by under 0.01, so a shift of under 0.1 eV means little. Searching 61 defects again, with three times the random moves, found a lower state at 7 of their 183 stable charges (4%).", "notes": ["In our tests on a few gas molecules, this PAW file for Hf, with its frozen core, made Hf 4f shifts from the HfO₂ molecule's line about 0.3 eV (19%) larger than all-electron ΔSCF's in PySCF."], "lines": [{"line": "Ti 2p", "atom": "Ti3", "which": "the defect's own Ti", "neighbours_in_r²SCAN": "7 O at 1.88 to 2.41 Å", "Bader_charge_in_r²SCAN_e": 2.3, "against": "the line of Ti_Hf(0) in the same crystal", "note": "With the hole the lowest empty level lies only 0.13 eV in r²SCAN and 0.10 eV in PBEsol above the highest filled one, at this k-point. So some charge may have fallen towards that hole, or another final state may lie close by, and this shift is less sure.", "shift_eV": {"r²SCAN": -0.48, "HSE06": -0.48, "PBEsol": -0.47}, "agreement_between_methods": "The three methods agree on the sign. They span 0.01 eV, or 2% of their mean size.", "parts_in_r²SCAN_eV": {"initial_state": -0.51, "screening": 0.03}, "alignment_and_images_included_in_r²SCAN_eV": -0.26, "reference_sites_in_r²SCAN": [{"neighbours": "7 O at 1.89 to 2.31 Å", "Bader_charge_e": 2.32}]}, {"line": "O 1s", "atom": "O1", "which": "part of the defect itself, on no site of O's own or sharing one", "neighbours_in_r²SCAN": "3 Hf at 2.06 to 2.22 Å and 5 O at 2.36 to 2.60 Å", "Bader_charge_in_r²SCAN_e": -1.28, "against": "the mean line of O's sites in the perfect crystal", "shift_eV": {"r²SCAN": -1.42, "HSE06": -1.45, "PBEsol": -1.33}, "agreement_between_methods": "The three methods agree on the sign. They span 0.12 eV, or 9% of their mean size.", "parts_in_r²SCAN_eV": {"initial_state": -1.23, "screening": -0.19}, "alignment_and_images_included_in_r²SCAN_eV": -0.32, "reference_sites_in_r²SCAN": [{"share": 0.5, "neighbours": "4 Hf at 2.14 to 2.25 Å", "Bader_charge_e": -1.35, "shift_from_the_mean_eV": 0.24}, {"share": 0.5, "neighbours": "3 Hf at 2.04 to 2.14 Å", "Bader_charge_e": -1.29, "shift_from_the_mean_eV": -0.24}]}, {"line": "Hf 4f", "atom": "Hf7", "which": "the Hf whose bonds the defect changes most, or one of several such, which is on or near a site of its own, 1.9 Å from the nearest part of the defect", "neighbours_in_r²SCAN": "8 O at 2.05 to 2.37 Å", "Bader_charge_in_r²SCAN_e": 2.63, "against": "the line of Hf in the perfect crystal", "shift_eV": {"r²SCAN": -0.59, "HSE06": -0.61, "PBEsol": -0.57}, "agreement_between_methods": "The three methods agree on the sign. They span 0.04 eV, or 7% of their mean size.", "parts_in_r²SCAN_eV": {"initial_state": -0.52, "screening": -0.07}, "alignment_and_images_included_in_r²SCAN_eV": -0.32, "reference_sites_in_r²SCAN": [{"neighbours": "7 O at 2.04 to 2.25 Å", "Bader_charge_e": 2.65}]}], "structure_in_r²SCAN": {"shape": "One O lies between the sites, with 3 Hf at 2.06 to 2.22 Å and 5 O at 2.36 to 2.60 Å. One O lies between the sites, with 4 Hf at 2.10 to 2.59 Å and 6 O at 2.36 to 2.66 Å. One Ti lies on a 7-fold site of Hf, with 7 O at 1.88 to 2.41 Å. A 3-fold site of O is empty, 1.39 Å from the O, 1.02 Å from the O and 4.85 Å from the Ti. The empty site of O is of kind 2 of 2, which has 3 Hf at 2.04 to 2.14 Å in the perfect crystal.", "largest_force_eV_per_Å": 0.04, "triplet_above_the_closed_shell_at_this_structure_and_k_point_eV": 3.52, "nearest_and_most_shifted_atoms": {"columns": "atom, x, y and z (Å from the defect's middle), Bader charge (e), and initial-state shift (eV; Hf 4f, O 1s and Ti 2p) from its own site in the perfect crystal, or for one of the defect's own atoms from its reference", "rows": ["O1 0.347 -0.918 -2.239 -1.28 -1.23", "O2 -0.421 0.298 -0.363 -1.30 -1.00", "Ti3 0.141 1.029 3.616 +2.30 -0.51", "Hf4 -1.469 -1.308 -1.344 +2.63 -0.23", "O5 -0.974 -0.295 4.356 -1.21 +0.04", "O6 -0.554 0.286 2.009 -1.20 -0.16", "Hf7 0.976 1.026 -1.760 +2.63 -0.52", "O8 -1.362 2.181 3.259 -1.23 -0.10", "O9 0.867 2.533 4.904 -1.33 -0.29", "Hf10 0.692 -0.970 0.986 +2.62 -0.34", "O11 1.792 0.042 2.595 -1.33 -0.28", "O12 1.350 0.052 5.164 -1.33 -0.22", "Hf13 1.405 -1.026 -4.186 +2.65 -0.37", "O14 0.503 0.795 -3.909 -1.28 -0.64", "O15 1.324 2.657 2.288 -1.33 -0.51", "O16 -0.966 -2.104 0.549 -1.30 -0.30", "O17 -0.741 -3.170 -1.929 -1.28 -0.57", "O18 2.733 0.025 -2.681 -1.35 -0.57", "O19 -3.335 -2.595 -0.291 -1.36 -0.61"]}, "references": {"Ti_Hf(0)": "One Ti lies on a 7-fold site of Hf, with 7 O at 1.89 to 2.31 Å."}, "primitive_cell_Å": ["5.1136 0.0000 -0.0068", "0.0000 5.1816 0.0000", "-0.8647 0.0000 5.2237"], "supercell_matrix": [[-1, 2, -1], [1, 2, 1], [2, -1, -1]], "nearest_image_Å": 12.4}, "run_times": ["r²SCAN relaxation in VASP, with core levels and a triplet's single point, 2 runs (144 to 145 atoms): 769 to 1,253 s each on 16 vCPUs (AMD EPYC).", "r²SCAN relaxation of the perfect cell in VASP, with core levels and Bader charges (144 atoms): 341 s on 16 vCPUs (AMD EPYC).", "r²SCAN single point in VASP, and its Bader charges in critic2, 3 runs (144 to 145 atoms): 274 to 400 s each on 16 vCPUs (AMD EPYC).", "r²SCAN single points without a core hole and with each, in VASP, from a semilocal warm-up, 4 runs (144 to 145 atoms): 468 to 2,849 s each on 16 vCPUs (AMD EPYC, Intel Xeon).", "HSE06 single point without a core hole, in VASP, from a semilocal warm-up, 3 runs (144 to 145 atoms): 1,096 to 2,131 s each on 16 vCPUs (AMD EPYC, Intel Xeon).", "HSE06 single point with a core hole, in VASP, from a semilocal warm-up, 7 runs (144 to 145 atoms): 1,254 to 13,012 s each on 16 vCPUs (AMD EPYC, Intel Xeon).", "PBEsol single points without a core hole and with each, in VASP, from a semilocal warm-up, 4 runs (144 to 145 atoms): 370 to 982 s each on 16 vCPUs (AMD EPYC).", "PBEsol single point without a core hole, in VASP, from a semilocal warm-up (144 atoms): 222 s on 16 vCPUs (AMD EPYC)."]}